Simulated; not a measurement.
{"formula": "Tl4Pa3SbO12", "space_group": "Im-3m", "property": "refractive index and optical absorption", "method": {"name": "r²SCAN by independent particles, moved to HSE06's gap, without excitons, local fields, phonons or spin–orbit coupling", "program": "dft", "known_error": "In our tests on 54 crystals with direct gaps over 1.2 eV, it missed the refractive index measured below the gap by 3% on average, while Abbe numbers were about a quarter too high, and absorption near the edge was often only half the measured."}, "notes": ["The onsets share the error of HSE06's gap. In our three tests on gaps that end in an empty f level, HSE06 without spin–orbit coupling lay 0 to 1.1 eV above the measured optical gap.", "The remaining notes are on the crystal's structure and ground state.", "Few compounds of Pa have been made, so a missing competing phase is likelier than usual.", "Where empty 5f levels set the gap, that in r²SCAN can be far narrower than a hybrid functional's, and we haven't tested it against measurement.", "With spin–orbit coupling a gap in r²SCAN is usually too narrow, so it needn't be nearer the real one than the gap without."], "caution": "Some of these results are doubtful; see the notes after them.", "structure": {"cell": {"a": 8.587}, "sites": [["Tl", "8c", 0.25, 0.25, 0.25], ["Pa", "6b", 0, 0.5, 0.5], ["Sb", "2a", 0, 0, 0], ["O", "12d", 0.25, 0, 0.5], ["O", "12e", 0.2378, 0, 0]], "relaxed_in": "r²SCAN", "starting_structure": "a calculated one from the Alexandria database"}, "values": {"refractive_index_at_long_wavelengths": 2.3, "electronic_permittivity": 5.29, "refractive_index_at_589_nm": 2.39, "abbe_number": 19, "onset_of_direct_absorption_at_1_per_μm_eV": 3.65, "onset_above_band_gap_eV": 0.11, "onset_of_direct_absorption_at_10_per_μm_eV": 3.81, "direct_absorption_at_589_nm_per_μm": 0, "efficiency_of_an_ideal_solar_cell_0.5_μm_thick_by_direct_absorption_percent": 0.7}, "ground_state": {"method": "r²SCAN", "program": "dft", "energy_above_hull_meV_per_atom": 34, "magnetic_order": "none"}, "notes_on_the_results": {"notes": ["Every transition is moved up by 0.82 eV, which makes the least direct gap 3.58 eV, as in HSE06. The band gap in HSE06 is 3.55 eV, and without phonons nothing is absorbed between the two. The calculated cell is nearly 4 copies of a smaller one, whose bands it folds together, so the least direct gap here may be an indirect gap of that smaller cell.", "The transition across r²SCAN's least direct gap, at H in this cell's folded zone, is forbidden or nearly so: its Kane energy 2|p|²/m is under 0.01 eV. The first transition at that point whose mean Kane energy is 1 eV or more lies 0.23 eV higher.", "Up to 11 eV, the mean ε₂, smoothed by 0.1 eV, has peaks of 2.5 at 4.0 eV, 8.7 at 8.2 eV and 6.5 at 9.3 eV.", "If p, d or f levels of Tl, Pa and Sb form a band edge, spin–orbit coupling mixes them, which can brighten a weak or forbidden transition, though not one that parity forbids. r²SCAN misplaces the f levels of Pa, so the transitions from or to them are unreliable.", "Spin–orbit coupling, which is left out, narrows the band gap by 0.16 eV, and may move the onsets by as much."]}, "run_times": {"this_property": ["HSE06 single point with band energies (20 atoms, 3×3×3 k-mesh, bands at 3 k-points): 37 s on 16 vCPUs (AMD EPYC).", "r²SCAN single point with independent-particle optics (20 atoms, 4×4×4 k-mesh, 191 bands, k·p interpolation between the k-points): 88 s on 4 vCPUs (Intel Xeon).", "r²SCAN single point with independent-particle optics (20 atoms, 4×4×4 k-mesh, 1 k-point for the optics, 70 empty bands): 25 s on 4 vCPUs (Intel Xeon).", "Together these used 17 vCPU-minutes."]}}